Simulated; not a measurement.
{"formula": "K2Be3SiAs4", "space_group": "C222", "property": "band gap", "method": {"name": "HSE06, without phonons or spin–orbit coupling, but for the values that name the coupling", "program": "dft", "known_error": "In our tests on 150 semiconductors to which it gave 1 to 4 eV, HSE06 missed the measured gap by 0.3 eV on average, and was up to about 1 eV too narrow in ionic ones."}, "notes": ["The change that spin–orbit coupling makes to the gap is from HSE06 made self-consistent with it.", "In our tests on 16 gaps under 4 eV, HSE06 with the coupling was 0.2 eV narrower than measured on average, and it can be 1 eV narrower in an ionic crystal."], "structure": {"cell": {"a": 5.342, "b": 14.302, "c": 5.344}, "sites": [["K", "4k", 0.25, 0.25, 0.2538], ["Be", "2a", 0, 0, 0], ["Be", "2b", 0, 0.5, 0], ["Be", "2c", 0.5, 0, 0.5], ["Si", "2d", 0, 0, 0.5], ["As", "8l", 0.2484, 0.4027, 0.752]], "relaxed_in": "r²SCAN", "starting_structure": "a calculated one, made by putting other elements into a structure from the Materials Project or the Crystallography Open Database and relaxing it with the learned potential PET-OMat"}, "values": {"band_gap_eV": 1.52, "gap_type": "direct", "valence_top_at": "Γ", "conduction_bottom_at": "Γ", "least_direct_gap_eV": 1.52, "band_gap_with_spin_orbit_eV": 1.41, "least_direct_gap_with_spin_orbit_eV": 1.41}, "ground_state": {"method": "r²SCAN", "program": "dft", "energy_above_hull_meV_per_atom": 2, "band_gap_eV": 1.23, "magnetic_order": "none"}, "run_times": {"this_property": ["HSE06 single point with band energies, 2 runs (10 atoms, bands at 4 k-points): 17 s (75 k-points) and 36 s (72 k-points) on 16 vCPUs (Intel Xeon).", "r²SCAN+SOC single point with band energies (10 atoms, 36 k-points, with a search for the band edges over many further k-points): 6 s on 16 vCPUs (AMD EPYC).", "HSE06+SOC single point (10 atoms, 75 k-points): 1.9 min on 16 vCPUs (Intel Xeon).", "Together these used 46 vCPU-minutes."]}}